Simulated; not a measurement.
{"formula": "WRh3Ir2", "space_group": "Pmmn", "property": "Mössbauer parameters", "of": {"nucleus": "193Ir"}, "method": {"name": "r²SCAN", "program": "dft", "known_error": "These runs use's own PAW data, which differ from the ground state's."}, "notes": ["Spin–orbit coupling is left out, which can move the gradients at and beside W and Ir. In our tests it moved some heavy elements' by next to nothing, and Bi's in Bi₂Se₃ by over half."], "structure": {"origin_choice": 2, "cell": {"a": 4.355, "b": 8.24, "c": 4.734}, "sites": [["W", "2a", 0.25, 0.25, 0.0829], ["Rh", "2b", 0.25, 0.75, 0.5858], ["Rh", "4e", 0.25, 0.0842, 0.5795], ["Ir", "4e", 0.25, 0.5823, 0.0898]], "relaxed_in": "r²SCAN", "starting_structure": "a calculated one from the Alexandria database"}, "values": {"sites": {"Ir": {"isomer_shift_mm_per_s": 0.62, "quadrupole_splitting_mm_per_s": 1.54, "Vzz_1e21_V_per_m2": 9.87, "asymmetry": 0.22, "Vzz_axis": "at 54° to its shortest bond (to Rh)"}}}, "ground_state": {"method": "r²SCAN", "program": "dft", "energy_above_hull_meV_per_atom": 48, "magnetic_order": "none"}, "notes_on_the_results": {"notes": ["The parameters are for atoms at rest. Velocities are for the γ ray of 73 keV. The splitting has the sign of eQVzz, for the ground level's tabulated quadrupole moment Q of +751 mb (Stone, IAEA, INDC(NDS)-0833, 2021).", "By Löwdin's projections in the DFT code, Ir's d orbitals hold 7.86 electrons, and dxy + dx²−y² − (dxz + dyz)/2 − dz² is +0.02, with z along the axis of Vzz. These counts move charge from anions to cations, so they compare only between sites with like neighbours, and to about 0.03 electron. A positive imbalance makes Vzz more positive, but uneven p orbitals, which aren't counted, often outweigh it.", "The isomer shift is against Ir metal, from the density at the nucleus by a straight line that is fitted to the measured shifts of 7 sites. So few sites make the known error itself unsure, and five of them are complex ions, which we calculated in salts of our own choice."]}, "run_times": {"this_property": ["r²SCAN single point with electric field gradients (12 atoms, 1,100 k-points): 87 s on 4 vCPUs (Intel Xeon).", "r²SCAN single point with electric field gradients on a coarser k-mesh as a check (12 atoms, 540 k-points): 81 s on 4 vCPUs (Intel Xeon).", "r²SCAN single point (12 atoms, 540 k-points): 16 s on 16 vCPUs (Intel Xeon).", "Together these used 15 vCPU-minutes."]}}